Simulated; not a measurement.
{"formula": "YbCoGaO4", "space_group": "R3m", "property": "refractive index and optical absorption", "method": {"name": "r²SCAN+U by independent particles, moved to HSE06's gap, without excitons, local fields, phonons or spin–orbit coupling", "program": "dft", "known_error": "We have no test on compounds of ytterbium, and in our tests on 54 other crystals with direct gaps over 1.2 eV, it missed the refractive index measured below the gap by 3% on average."}, "notes": ["Spin–orbit coupling, which is left out, splits a partly filled f shell, and may change the gap and this spectrum markedly.", "The onsets share the error of HSE06's gap. In our tests on 44 magnetic insulators of 3d metals, HSE06 missed the measured gap, mostly an edge of absorption, by 0.7 eV on average, and was usually too wide.", "The remaining notes are on the crystal's structure and ground state.", "r²SCAN binds trivalent Yb too weakly, by about 0.6 eV for each Yb atom beyond its usual error, and divalent YbCl₂ by 0.4, in our tests against measurement. It also puts Yb's filled 4f levels too high, which narrows the gap of a compound of divalent Yb or closes it.", "Beside the open 4f shell of trivalent Ce, Eu or Yb, the gap in r²SCAN+U usually opens at the 4f levels, and was 4 to 8 times too narrow in our tests on five oxides.", "r²SCAN+U can choose the wrong magnetic order, or give one to a crystal that really has none."], "caution": "Some of these results are doubtful; see the notes after them.", "values": {"refractive_index_at_long_wavelengths": 1.92, "electronic_permittivity": 3.7, "refractive_index_at_589_nm": 1.98, "refractive_index_at_589_nm_by_polarisation": {"across c": 1.96, "along c": 2.0}, "birefringence_at_long_wavelengths": 0.024, "birefringence_at_589_nm": 0.049, "abbe_number": 18, "onset_of_direct_absorption_at_1_per_μm_eV": 3.06, "onset_above_band_gap_eV": 0.0, "onset_of_direct_absorption_at_10_per_μm_eV": 3.24, "direct_absorption_at_589_nm_per_μm": 0, "efficiency_of_an_ideal_solar_cell_0.5_μm_thick_by_direct_absorption_percent": 3.9}, "structure": {"cell": {"a": 3.418, "c": 24.992}, "sites": [["Yb", "3a", 0, 0, 0], ["Co", "3a", 0, 0, 0.2131], ["Ga", "3a", 0, 0, 0.7848], ["O", "3a", 0, 0, 0.1203], ["O", "3a", 0, 0, 0.2923], ["O", "3a", 0, 0, 0.7092], ["O", "3a", 0, 0, 0.8617]], "relaxed_in": "r²SCAN+U (U = 2.3 eV on Co)", "starting_structure": "a calculated one from the Alexandria database"}, "ground_state": {"method": "r²SCAN+U", "program": "dft", "energy_above_hull_meV_per_atom": 20, "magnetic_order": "antiferromagnetic"}, "notes_on_the_results": {"notes": ["The shift to HSE06's gap, of 2.34 eV, is probably set by d or f levels. It would then be false for the other transitions, and this spectrum far from the real one.", "Every transition is moved up by 2.34 eV, which makes the least direct gap 3.06 eV, as in HSE06. That is also its band gap.", "The transition across r²SCAN+U's least direct gap is weak: its Kane energy 2|p|²/m is 0.01 eV, as a mean over polarisations. No transition at that point up to 3.0 eV higher has a mean Kane energy of 1 eV.", "The polarisations' onsets lie close together: their spread, from where one reaches 1 per μm to where all do, is 0.06 eV.", "Up to 10 eV, the mean ε₂, smoothed by 0.1 eV, has peaks of 1.4 at 3.3 eV, 1.3 at 6.3 eV and 3.5 at 9.6 eV.", "Sunlight (AM1.5G) offers 1.6 mA/cm² above the band gap of 3.06 eV, of which a film 500 nm thick on a mirror, with no reflection at its front, absorbs 1.6. With only the radiative loss of a perfect absorber with that gap, a film's efficiency would be 3.9%. That is as uncertain as the absorption near the edge.", "The shift exceeds the gap that it corrects, so the strength of the absorption near the edge is uncertain. Where that absorption is strong, the index is uncertain too, even at long wavelengths. In a magnet one shift for all transitions is crude, and those within an ion's own shell, which colour many such crystals, are missing. Its magnetic order, with its orbitals, has less symmetry than the given structure, and so adds to any difference between polarisations. Domains, or warmth, would average that part out. r²SCAN+U misplaces the f levels of Yb, so the transitions from or to them are unreliable.", "The order of its spins splits polarisations that the given structure makes alike, so the spread of the onsets is unsure, and the birefringence may owe something to that order."]}, "run_times": {"this_property": ["HSE06 single point with band energies (28 atoms, 24 k-points, bands at 5 k-points, spin-polarised): 21 min on 16 vCPUs (Intel Xeon).", "r²SCAN+U single point with independent-particle optics, 2 runs (28 atoms, 200 k-points, spin-polarised): 15 min (1 k-point for the optics, 75 empty bands) and 58 min (117 empty bands, k·p interpolation between the k-points) on 16 vCPUs (Intel Xeon).", "Together these used 25 vCPU-hours."]}}